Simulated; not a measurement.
{"formula": "NaInSi2O6", "space_group": "C2/c", "property": "infrared spectrum", "method": {"name": "r²SCAN, from the harmonic vibrations at Γ and the Born charges", "program": "dft", "known_error": "In our tests of r²SCAN on 200 measured infrared and Raman lines of 41 crystals, half of the frequencies were within 1.6% and nine in ten within 7%, soft ones worst, but no intensity was compared with a measurement."}, "notes": ["By symmetry, the optical modes are 14Ag + 16Bg, seen in Raman spectra alone; and 13Au + 14Bu, seen in infrared spectra alone.", "Only a few kinds of bond are examined in naming a mode's motion, so it may also stretch others.", "The lines are at their harmonic, transverse frequencies. Stability away from Γ wasn't calculated. Intensities are areas, averaged over directions and for a mole of the formula as it's written. A relative one has the largest as 100, and is null where symmetry forbids the line. Brackets give the direction of the field that is absorbed. Only the main shares of the kinetic energy are given.", "The remaining notes are on the crystal's structure and ground state.", "The gap in r²SCAN is typically 20 to 30% too narrow, by our tests."], "caution": "Some of these results are doubtful; see the notes after them.", "structure": {"cell": {"a": 9.934, "b": 9.136, "c": 5.382, "beta": 107.46}, "sites": [["Na", "4e", 0, 0.198, 0.25], ["In", "4e", 0, 0.605, 0.25], ["Si", "8f", 0.208, 0.0864, 0.7497], ["O", "8f", 0.1198, 0.4196, 0.1538], ["O", "8f", 0.1425, 0.2455, 0.6792], ["O", "8f", 0.1509, 0.011, 0.9783]], "relaxed_in": "r²SCAN", "starting_structure": "a calculated one from the Materials Project"}, "values": {"infrared_active_lines": 27, "strongest_line_cm-1": 935, "its_intensity_km_per_mol": 1272, "total_intensity_km_per_mol": 6914, "highest_polar_longitudinal_frequency_cm-1": 1152, "lines": [{"frequency_cm-1": 92, "symmetry": "Bg", "relative_intensity": null, "raman_active": true, "kinetic_energy": "Na 81%"}, {"frequency_cm-1": 105, "symmetry": "Bu (⊥ b)", "relative_intensity": 3, "raman_active": false, "kinetic_energy": "Na 76%"}, {"frequency_cm-1": 115, "symmetry": "Bg", "relative_intensity": null, "raman_active": true, "kinetic_energy": "In 63%"}, {"frequency_cm-1": 122, "symmetry": "Ag", "relative_intensity": null, "raman_active": true, "kinetic_energy": "O 71%, Si 23%"}, {"frequency_cm-1": 132, "symmetry": "Bu (⊥ b)", "relative_intensity": 0, "raman_active": false, "kinetic_energy": "O 54%, In 26%"}, {"frequency_cm-1": 137, "symmetry": "Bg", "relative_intensity": null, "raman_active": true, "kinetic_energy": "O 66%, Si 19%"}, {"frequency_cm-1": 147, "symmetry": "Ag", "relative_intensity": null, "raman_active": true, "kinetic_energy": "In 73%"}, {"frequency_cm-1": 148, "symmetry": "Au (∥ b)", "relative_intensity": 5, "raman_active": false, "kinetic_energy": "O 52%, In 33%"}, {"frequency_cm-1": 165, "symmetry": "Ag", "relative_intensity": null, "raman_active": true, "kinetic_energy": "Na 63%, O 19%"}, {"frequency_cm-1": 183, "symmetry": "Au (∥ b)", "relative_intensity": 8, "raman_active": false, "kinetic_energy": "Na 88%"}, {"frequency_cm-1": 190, "symmetry": "Bg", "relative_intensity": null, "raman_active": true, "kinetic_energy": "In 73%"}, {"frequency_cm-1": 196, "symmetry": "Ag", "relative_intensity": null, "raman_active": true, "kinetic_energy": "O 68%, Si 29%"}, {"frequency_cm-1": 204, "symmetry": "Bu (⊥ b)", "relative_intensity": 6, "raman_active": false, "kinetic_energy": "O 72%"}, {"frequency_cm-1": 207, "symmetry": "Bu (⊥ b)", "relative_intensity": 3, "raman_active": false, "kinetic_energy": "In 40%, O 34%, Na 20%"}, {"frequency_cm-1": 219, "symmetry": "Bg", "relative_intensity": null, "raman_active": true, "kinetic_energy": "Na 60%, O 22%"}, {"frequency_cm-1": 223, "symmetry": "Ag", "relative_intensity": null, "raman_active": true, "kinetic_energy": "O 62%, Na 25%"}, {"frequency_cm-1": 254, "symmetry": "Au (∥ b)", "relative_intensity": 2, "raman_active": false, "kinetic_energy": "O 82%"}, {"frequency_cm-1": 267, "symmetry": "Bu (⊥ b)", "relative_intensity": 7, "raman_active": false, "kinetic_energy": "O 52%, Na 33%"}, {"frequency_cm-1": 270, "symmetry": "Bu (⊥ b)", "relative_intensity": 21, "raman_active": false, "kinetic_energy": "O 50%, Na 37%"}, {"frequency_cm-1": 288, "symmetry": "Bg", "relative_intensity": null, "raman_active": true, "kinetic_energy": "O 74%, Na 17%"}, {"frequency_cm-1": 302, "symmetry": "Bg", "relative_intensity": null, "raman_active": true, "kinetic_energy": "O 72%"}, {"frequency_cm-1": 312, "symmetry": "Au (∥ b)", "relative_intensity": 0, "raman_active": false, "kinetic_energy": "O 82%"}, {"frequency_cm-1": 314, "symmetry": "Ag", "relative_intensity": null, "raman_active": true, "kinetic_energy": "O 90%"}, {"frequency_cm-1": 341, "symmetry": "Bg", "relative_intensity": null, "raman_active": true, "kinetic_energy": "O 93%"}, {"frequency_cm-1": 359, "symmetry": "Bg", "relative_intensity": null, "raman_active": true, "kinetic_energy": "O 81%"}, {"frequency_cm-1": 360, "symmetry": "Bu (⊥ b)", "relative_intensity": 7, "raman_active": false, "kinetic_energy": "O 71%, Si 21%"}, {"frequency_cm-1": 363, "symmetry": "Au (∥ b)", "relative_intensity": 10, "raman_active": false, "kinetic_energy": "O 86%"}, {"frequency_cm-1": 365, "symmetry": "Ag", "relative_intensity": null, "raman_active": true, "kinetic_energy": "O 71%, Si 24%"}, {"frequency_cm-1": 376, "symmetry": "Au (∥ b)", "relative_intensity": 1, "raman_active": false, "kinetic_energy": "O 86%"}, {"frequency_cm-1": 378, "symmetry": "Ag", "relative_intensity": null, "raman_active": true, "kinetic_energy": "O 95%"}, {"frequency_cm-1": 392, "symmetry": "Bu (⊥ b)", "relative_intensity": 1, "raman_active": false, "kinetic_energy": "O 87%"}, {"frequency_cm-1": 446, "symmetry": "Bg", "relative_intensity": null, "raman_active": true, "kinetic_energy": "O 53%, Si 40%"}, {"frequency_cm-1": 453, "symmetry": "Au (∥ b)", "relative_intensity": 10, "raman_active": false, "kinetic_energy": "O 62%, Si 35%"}, {"frequency_cm-1": 457, "symmetry": "Bu (⊥ b)", "relative_intensity": 67, "raman_active": false, "kinetic_energy": "O 75%, Si 21%"}, {"frequency_cm-1": 489, "symmetry": "Ag", "relative_intensity": null, "raman_active": true, "kinetic_energy": "O 80%, Si 20%"}, {"frequency_cm-1": 491, "symmetry": "Au (∥ b)", "relative_intensity": 14, "raman_active": false, "kinetic_energy": "O 70%, Si 29%"}, {"frequency_cm-1": 520, "symmetry": "Bu (⊥ b)", "relative_intensity": 0, "raman_active": false, "kinetic_energy": "O 62%, Si 31%"}, {"frequency_cm-1": 526, "symmetry": "Bg", "relative_intensity": null, "raman_active": true, "kinetic_energy": "O 95%"}, {"frequency_cm-1": 528, "symmetry": "Ag", "relative_intensity": null, "raman_active": true, "kinetic_energy": "O 60%, Si 37%"}, {"frequency_cm-1": 543, "symmetry": "Au (∥ b)", "relative_intensity": 9, "raman_active": false, "kinetic_energy": "O 96%"}, {"frequency_cm-1": 544, "symmetry": "Bg", "relative_intensity": null, "raman_active": true, "kinetic_energy": "O 70%, Si 26%"}, {"frequency_cm-1": 619, "symmetry": "Bu (⊥ b)", "relative_intensity": 15, "raman_active": false, "kinetic_energy": "O 58%, Si 40%"}, {"frequency_cm-1": 654, "symmetry": "Ag", "relative_intensity": null, "raman_active": true, "kinetic_energy": "O 65%, Si 34%"}, {"frequency_cm-1": 726, "symmetry": "Au (∥ b)", "relative_intensity": 1, "raman_active": false, "kinetic_energy": "Si 87%", "motion": "stretches Si–O"}, {"frequency_cm-1": 740, "symmetry": "Bg", "relative_intensity": null, "raman_active": true, "kinetic_energy": "Si 85%, O 15%", "motion": "stretches Si–O"}, {"frequency_cm-1": 855, "symmetry": "Au (∥ b)", "relative_intensity": 7, "raman_active": false, "kinetic_energy": "O 75%, Si 25%", "motion": "stretches Si–O"}, {"frequency_cm-1": 868, "symmetry": "Bg", "relative_intensity": null, "raman_active": true, "kinetic_energy": "O 77%, Si 22%", "motion": "stretches Si–O"}, {"frequency_cm-1": 891, "symmetry": "Bu (⊥ b)", "relative_intensity": 99, "raman_active": false, "kinetic_energy": "O 63%, Si 37%", "motion": "stretches Si–O"}, {"frequency_cm-1": 935, "symmetry": "Bu (⊥ b)", "relative_intensity": 100, "raman_active": false, "kinetic_energy": "O 77%, Si 23%", "motion": "stretches Si–O"}, {"frequency_cm-1": 937, "symmetry": "Ag", "relative_intensity": null, "raman_active": true, "kinetic_energy": "O 77%, Si 23%", "motion": "stretches Si–O"}, {"frequency_cm-1": 968, "symmetry": "Ag", "relative_intensity": null, "raman_active": true, "kinetic_energy": "O 60%, Si 39%", "motion": "stretches Si–O"}, {"frequency_cm-1": 1009, "symmetry": "Au (∥ b)", "relative_intensity": 15, "raman_active": false, "kinetic_energy": "O 92%", "motion": "stretches Si–O"}, {"frequency_cm-1": 1014, "symmetry": "Bg", "relative_intensity": null, "raman_active": true, "kinetic_energy": "O 84%, Si 16%", "motion": "stretches Si–O"}, {"frequency_cm-1": 1021, "symmetry": "Bg", "relative_intensity": null, "raman_active": true, "kinetic_energy": "O 67%, Si 33%", "motion": "stretches Si–O"}, {"frequency_cm-1": 1038, "symmetry": "Ag", "relative_intensity": null, "raman_active": true, "kinetic_energy": "O 70%, Si 30%", "motion": "stretches Si–O"}, {"frequency_cm-1": 1040, "symmetry": "Au (∥ b)", "relative_intensity": 99, "raman_active": false, "kinetic_energy": "O 63%, Si 37%", "motion": "stretches Si–O"}, {"frequency_cm-1": 1045, "symmetry": "Bu (⊥ b)", "relative_intensity": 31, "raman_active": false, "kinetic_energy": "O 65%, Si 35%", "motion": "stretches Si–O"}]}, "ground_state": {"method": "r²SCAN", "program": "dft", "energy_above_hull_meV_per_atom": 0, "magnetic_order": "none"}, "notes_on_the_results": {"notes": ["The second strongest line, at 891 cm⁻¹, is 99% as strong as the strongest, so a small error could make them change places.", "The Born charges, as means over directions and each element's atoms, are 1.11 for Na, 3.28 for In, 3.31 for Si and −1.84 for O. A line's dipole needn't follow from the mean Born charges, since their principal values run from −2.92 to −1.18 for O."]}, "run_times": {"this_property": ["r²SCAN DFPT Γ-point phonons, permittivity and Born charges with their ground state (20 atoms, 40 k-points, further k-points of its own for the field's response): 28 s on 16 vCPUs (AMD EPYC)."]}}